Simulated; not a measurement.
{"material": "amorphous SiO₂/largely crystalline HfO₂ with an oxide layer of Gd, at 3.6×10¹⁴ cations/cm²", "family": "thinner and thicker dipole layers between amorphous silica and largely crystalline hafnia", "design": {"dopant": "Gd", "codopant": null, "share": 50, "cations": 4}, "added_cations_1e14_per_cm2": {"Gd": 3.63}, "method": "Learned potentials made this structure. NEP89 quenched the two films, and PET-MAD relaxed them, and then, with every mass set to 25 u, melted the middle of the stack at 5000 K, held it at 3200 K for 4.5 ps, cooled it to 1400 K in 9 ps and then to 100 K, and relaxed it. r²SCAN in VASP at 420 eV (PAW, Γ point, dipole correction) then relaxed it for up to 12 steps, towards 0.12 eV/Å. Atoms tagged 0 stayed where the potentials put them, and those tagged 2 moved as one body. A threshold shift is the vacuum step of a blank, which is the same stack with a layer of HfO₂, less this stack's. The learned potential is poor for open 4f shells, so it melted Y in place of Gd, and only the DFT relaxation tells the two apart. There Gd is trivalent, with its 4f electrons held in the core, so their levels are left out of the gap. Our DFT code has no PAW file of Eu, Gd or Yb with 4f in the core, so VASP calculated these cells. The undoped ones are our DFT code's. The blank's layer has as many cations as this one. What HSE06 adds to the blank is taken from a blank with eight. No cell was tested for whether bonds still join the silica to the hafnia.", "check_against_measurements": "At this dose the method failed its check. With La, Al and Y, mean shifts from the blank were 0.165 V off, where predicting no shift gives 0.166, though the three came out in the measured order. From the stack with no layer, which wasn't the check's zero, they were 0.05 V off. The measured values were interpolated or scaled from other doses, and the other elements and quantities are unchecked at this one. Measured with Gd alone, in other stacks: about −0.35 V from a cap of unknown dose, though +0.11 V without the gate's silicon overlayer (Caraveo-Frescas et al., Applied Physics Letters, 2012).", "limits": "There is no silicon channel, gate metal or fixed charge, and the layer was put at the interface by hand. The potentials have no explicit long-range electrostatics. PET-MAD's energies favour large dipoles more than r²SCAN's do, so it probably exaggerates differences between layers. The slab's free faces can set its gap. The melt's height is fixed by an assumed volume for each oxide, which the added thickness mostly repeats.", "note": "This is one small glass. Its step scatters from glass to glass by 0.6 to 1.2 V, depending on the layer, so only the mean of many is a prediction. A state's shares are of its weight inside VASP's PAW spheres, and another division would give other shares.", "zero_of_the_shifts": "The blank only adds HfO₂ to HfO₂, which should shift nothing, yet its vacuum step lies 0.21 ± 0.05 V from that of the stack with no layer, for an unknown cause. So the zero of these shifts is unsure by about that much, and those from the blank were mostly more negative than the measured ones.", "threshold_shift_of_all_cells_V": {"mean": -0.266, "standard_error": 0.08, "cells": 127, "mean_from_the_stack_with_no_layer": -0.051}, "r2SCAN": {"vacuum_step_hafnia_less_silica_eV": -1.741, "slab_gap_eV": 4.227, "highest_filled_state_shares": {"O": 0.91, "Si": 0.0, "Hf": 0.09, "Gd": 0.01}, "lowest_empty_state_shares": {"O": 0.15, "Si": 0.0, "Hf": 0.85, "Gd": 0.0}, "threshold_shift_V": -0.63, "largest_force_left_eV_per_angstrom": 0.358, "dopants": {"Gd": {"effective_coordination_number": 5.24, "oxygen_bond_angstrom": 2.303, "share_of_its_oxygens_on_Si": 0.56, "share_of_its_oxygens_on_Hf": 0.72}}, "Si_O_Si_bridges": 40, "oxygens_on_one_Si": 16, "O_O_bonds": 0}, "structure_from_the_learned_potentials": {"cell_angstrom": [10.5, 10.5, 29.0], "elements": "O O Si O Si Si Si O O O O Si O O O O O O O Si O Si O Si O Si Si O O Si O Si O O O O O Si O O Si O Si Si O O Si O O O O Si Si O O O Si O Si O O O O O O O O Si O Si Si O O O O O Hf O O Hf Hf Hf O O Hf O O O O O Hf O O Hf Hf Hf Hf O O O O O Hf O Hf O O O Hf O O O O O O O Hf Hf Hf Hf Hf O Hf Hf O O O O O O Hf O O Hf O O O Hf O O Hf O O O O O Gd O O Gd Gd O Gd O", "tags": "1010111001001001011010101001001001000011101110100000010011100111011000101121211111112112222112121211112112212112222211111121211111112111122111111111111111", "positions_angstrom": [[3.346, 1.65, 10.423], [4.858, 1.587, 7.96], [5.106, 6.999, 9.798], [4.294, 5.002, 7.038], [1.641, 3.107, 15.517], [2.95, 2.726, 11.626], [4.672, 6.53, 14.606], [9.667, 4.363, 6.443], [8.791, 8.791, 8.586], [1.632, 2.133, 12.326], [9.619, 6.216, 8.106], [8.195, 3.984, 7.063], [4.426, 6.15, 10.976], [8.882, 0.385, 5.491], [7.023, 5.058, 6.707], [0.278, 2.767, 14.714], [2.601, 3.229, 6.227], [4.231, 8.075, 14.45], [7.468, 2.336, 10.925], [2.325, 1.642, 6.328], [2.474, 4.348, 11.567], [7.65, 1.052, 6.337], [0.446, 8.921, 12.316], [9.894, 7.629, 8.842], [5.423, 9.359, 12.595], [5.708, 5.776, 7.295], [1.197, 8.036, 6.567], [2.607, 5.109, 18.044], [0.794, 8.129, 8.164], [0.125, 5.529, 7.012], [6.069, 8.171, 10.392], [8.999, 10.402, 8.592], [2.305, 1.253, 7.931], [9.817, 9.525, 17.614], [0.942, 1.291, 5.585], [7.701, 0.554, 7.889], [5.988, 5.991, 8.883], [3.509, 1.893, 8.837], [9.119, 1.513, 12.907], [10.149, 6.286, 12.71], [3.207, 5.78, 11.945], [0.524, 9.231, 5.714], [6.704, 8.814, 11.761], [5.113, 9.406, 14.173], [3.042, 2.451, 14.986], [8.339, 3.732, 8.66], [2.497, 5.74, 16.567], [3.242, 3.494, 8.847], [4.696, 9.592, 7.403], [5.389, 7.23, 6.633], [7.774, 2.646, 6.284], [4.857, 0.524, 6.702], [4.173, 8.086, 7.311], [9.855, 3.478, 10.732], [3.883, 7.493, 8.805], [3.593, 0.827, 5.718], [8.74, 2.678, 9.918], [8.647, 4.541, 13.892], [0.459, 7.416, 11.824], [1.544, 5.079, 7.672], [6.196, 0.616, 5.804], [7.514, 7.677, 12.58], [4.33, 2.863, 12.433], [10.191, 7.357, 10.387], [0.556, 6.672, 5.946], [9.259, 1.06, 9.756], [2.013, 6.853, 11.816], [10.387, 0.167, 6.071], [2.803, 8.039, 6.45], [2.924, 4.26, 7.442], [7.702, 1.22, 12.102], [10.269, 0.291, 7.682], [4.967, 2.757, 20.165], [8.433, 0.95, 20.689], [6.03, 4.486, 21.685], [6.067, 3.022, 15.385], [1.755, 6.232, 22.662], [4.934, 6.236, 20.263], [4.192, 0.206, 14.517], [1.284, 6.314, 19.063], [8.448, 6.562, 13.946], [0.431, 8.728, 16.098], [6.677, 1.482, 13.332], [8.369, 7.965, 20.701], [9.44, 0.983, 22.44], [7.455, 2.616, 19.086], [0.253, 8.066, 19.499], [6.028, 0.985, 21.692], [8.226, 2.733, 22.786], [3.085, 7.984, 22.623], [6.918, 6.238, 21.067], [3.939, 5.699, 13.421], [6.406, 9.513, 15.112], [1.756, 9.729, 22.665], [4.007, 8.011, 20.751], [6.919, 2.734, 21.067], [1.261, 2.546, 19.008], [8.224, 6.228, 22.782], [7.636, 7.883, 17.021], [9.822, 6.184, 18.122], [0.335, 0.786, 19.416], [7.347, 6.266, 19.006], [9.442, 4.484, 22.427], [2.018, 9.552, 17.229], [6.244, 2.912, 17.423], [3.081, 0.981, 22.613], [0.004, 2.726, 21.723], [7.975, 4.026, 16.889], [6.919, 9.735, 21.07], [8.409, 4.487, 20.663], [2.444, 5.993, 20.795], [8.224, 9.729, 22.792], [0.003, 6.231, 21.726], [0.002, 9.729, 21.735], [6.028, 7.985, 21.694], [0.716, 4.479, 23.499], [4.061, 4.494, 20.852], [3.996, 0.995, 20.722], [6.476, 9.748, 17.087], [8.988, 4.41, 18.638], [4.907, 2.083, 14.098], [5.46, 4.624, 17.85], [9.441, 7.984, 22.435], [8.814, 7.883, 18.667], [3.083, 4.485, 22.611], [1.525, 7.019, 16.765], [2.88, 1.016, 18.937], [5.195, 8.257, 17.549], [5.248, 0.971, 17.266], [7.593, 10.173, 11.523], [6.078, 6.517, 17.272], [2.554, 9.794, 20.861], [0.715, 0.984, 23.509], [8.901, 0.909, 18.597], [4.977, 9.752, 20.218], [1.794, 4.726, 15.503], [7.871, 1.069, 16.832], [1.754, 2.73, 22.66], [0.714, 7.978, 23.507], [7.51, 9.756, 18.99], [1.503, 9.6, 19.104], [0.488, 4.408, 19.463], [9.861, 2.646, 18.131], [2.499, 2.856, 20.748], [4.014, 6.066, 16.038], [2.766, 7.888, 19.19], [3.145, 0.722, 16.627], [6.258, 6.366, 15.016], [0.942, 10.216, 14.98], [8.344, 2.682, 15.022], [0.516, 0.395, 13.047], [1.726, 2.479, 17.032], [10.498, 3.971, 12.628], [9.597, 7.658, 15.052]]}, "structure_after_r2SCAN": {"cell_angstrom": [10.5, 10.5, 29.0], "elements": "O O Si O Si Si Si O O O O Si O O O O O O O Si O Si O Si O Si Si O O Si O Si O O O O O Si O O Si O Si Si O O Si O O O O Si Si O O O Si O Si O O O O O O O O Si O Si Si O O O O O Hf O O Hf Hf Hf O O Hf O O O O O Hf O O Hf Hf Hf Hf O O O O O Hf O Hf O O O Hf O O O O O O O Hf Hf Hf Hf Hf O Hf Hf O O O O O O Hf O O Hf O O O Hf O O Hf O O O O O Gd O O Gd Gd O Gd O", "tags": "1010111001001001011010101001001001000011101110100000010011100111011000101121211111112112222112121211112112212112222211111121211111112111122111111111111111", "positions_angstrom": [[3.306, 1.585, 10.404], [4.858, 1.587, 7.96], [5.033, 6.921, 9.811], [4.294, 5.002, 7.038], [1.368, 2.723, 15.606], [2.797, 2.557, 11.637], [4.41, 6.183, 14.613], [9.667, 4.363, 6.443], [8.791, 8.791, 8.586], [1.46, 1.953, 12.298], [9.619, 6.216, 8.106], [8.195, 3.984, 7.063], [4.265, 6.058, 10.931], [8.882, 0.385, 5.491], [7.023, 5.058, 6.707], [0.018, 2.339, 14.784], [2.601, 3.229, 6.227], [4.006, 7.734, 14.408], [7.324, 2.225, 10.875], [2.325, 1.642, 6.328], [2.365, 4.16, 11.475], [7.65, 1.052, 6.337], [0.335, 8.739, 12.518], [9.894, 7.629, 8.842], [5.263, 9.194, 12.659], [5.708, 5.776, 7.295], [1.197, 8.036, 6.567], [2.009, 4.998, 17.908], [0.794, 8.129, 8.164], [0.125, 5.529, 7.012], [5.95, 8.104, 10.419], [8.999, 10.402, 8.592], [2.305, 1.253, 7.931], [9.45, 9.061, 17.784], [0.942, 1.291, 5.585], [7.701, 0.554, 7.889], [5.988, 5.991, 8.883], [3.509, 1.893, 8.837], [8.914, 1.405, 12.899], [9.907, 6.155, 12.717], [3.056, 5.593, 11.885], [0.524, 9.231, 5.714], [6.549, 8.708, 11.799], [4.871, 9.08, 14.216], [2.755, 2.053, 15.067], [8.339, 3.732, 8.66], [2.057, 5.514, 16.384], [3.242, 3.494, 8.847], [4.696, 9.592, 7.403], [5.389, 7.23, 6.633], [7.774, 2.646, 6.284], [4.857, 0.524, 6.702], [4.173, 8.086, 7.311], [9.676, 3.445, 10.848], [3.883, 7.493, 8.805], [3.593, 0.827, 5.718], [8.644, 2.641, 9.937], [8.474, 4.347, 13.999], [0.306, 7.279, 11.89], [1.544, 5.079, 7.672], [6.196, 0.616, 5.804], [7.317, 7.532, 12.597], [4.081, 2.632, 12.591], [10.149, 7.372, 10.401], [0.556, 6.672, 5.946], [9.225, 1.04, 9.775], [1.823, 6.63, 11.858], [10.387, 0.167, 6.071], [2.803, 8.039, 6.45], [2.924, 4.26, 7.442], [7.506, 1.125, 12.084], [10.269, 0.291, 7.682], [4.57, 2.24, 20.291], [8.015, 0.441, 20.807], [5.625, 3.966, 21.788], [5.756, 2.572, 15.51], [1.35, 5.712, 22.764], [4.521, 5.711, 20.405], [3.909, -0.152, 14.558], [0.858, 5.785, 19.3], [8.212, 6.373, 13.915], [0.067, 8.487, 16.118], [6.457, 1.364, 13.313], [7.967, 7.442, 20.818], [9.035, 0.464, 22.542], [7.084, 2.161, 19.212], [-0.161, 7.544, 19.64], [5.623, 0.465, 21.795], [7.821, 2.213, 22.889], [2.68, 7.464, 22.726], [6.513, 5.718, 21.169], [3.756, 5.409, 13.354], [6.118, 9.155, 15.217], [1.35, 9.209, 22.768], [3.609, 7.505, 20.862], [6.513, 2.215, 21.17], [0.887, 1.993, 19.12], [7.819, 5.708, 22.885], [7.29, 7.397, 17.123], [9.472, 5.664, 18.251], [-0.046, 0.269, 19.581], [6.945, 5.79, 19.11], [9.037, 3.964, 22.529], [1.617, 9.074, 17.391], [5.91, 2.409, 17.514], [2.676, 0.462, 22.715], [-0.402, 2.206, 21.826], [7.653, 3.543, 17.019], [6.513, 9.216, 21.173], [8.02, 3.996, 20.772], [2.058, 5.44, 20.928], [7.818, 9.21, 22.895], [-0.402, 5.711, 21.829], [-0.403, 9.21, 21.838], [5.622, 7.466, 21.796], [0.31, 3.959, 23.602], [3.687, 3.967, 21.004], [3.587, 0.476, 20.832], [6.138, 9.297, 17.195], [8.64, 3.871, 18.756], [4.629, 1.711, 14.175], [5.095, 4.134, 17.869], [9.035, 7.464, 22.538], [8.43, 7.363, 18.777], [2.678, 3.966, 22.714], [1.155, 6.815, 16.143], [2.482, 0.52, 19.05], [4.847, 7.768, 17.595], [4.893, 0.491, 17.378], [7.427, 10.066, 11.549], [5.734, 6.043, 17.314], [2.163, 9.283, 20.978], [0.31, 0.464, 23.611], [8.532, 0.374, 18.733], [4.575, 9.235, 20.33], [1.449, 4.34, 15.41], [7.484, 0.555, 17.028], [1.349, 2.211, 22.762], [0.309, 7.458, 23.61], [7.119, 9.236, 19.121], [1.085, 9.076, 19.238], [0.145, 3.858, 19.588], [9.504, 2.104, 18.261], [2.106, 2.326, 20.869], [3.654, 5.695, 15.987], [2.328, 7.364, 19.334], [2.748, 0.243, 16.681], [5.971, 5.988, 15.072], [0.736, 10.055, 15.188], [8.025, 2.446, 15.003], [0.328, 0.273, 13.199], [1.439, 2.158, 17.154], [10.372, 3.812, 12.762], [9.138, 7.583, 15.045]]}, "run_times": ["melt and quench of 2 cells with the learned potential PET-MAD, 64 runs (154 atoms): 1,945 to 4,539 s each on 4 vCPUs (AMD EPYC, Intel Xeon).", "r²SCAN relaxation in VASP, 128 runs (154 atoms): 628 to 22,147 s each on 16 vCPUs (AMD EPYC, Intel Xeon).", "HSE06 single point in VASP, 4 runs (154 atoms): 990 to 1,889 s each on 16 vCPUs (AMD EPYC)."]}